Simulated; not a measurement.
{"formula": "CrNi12Ga3", "space_group": "P4/mmm", "property": "orbital make-up of the electronic states", "method": {"name": "r²SCAN, with Löwdin's projections of the states", "program": "our DFT code", "known_error": "In our tests on 61 crystals, our DFT code and VASP agreed within 0.05 eV on a centre and 1 point on a share nine times in ten, but another choice of orbitals often changes a share by 10 to 60% of itself, and typically moves a centre by 0.1 eV, or by 0.3 for an early metal's d and 0.7 for a metal's p."}, "notes": ["Our DFT code projects the states on free atoms' orbitals, made orthogonal by Löwdin's method, and our own script averages over energy, so counts and shares are approximate.", "A shell's centre is the mean energy of the middle 80% of its filled states, over all its element's atoms, and its marks are the means around their 10% and 90% points. Its count includes its share of the bonds, so a formally empty shell has one too.", "Energies are from the Fermi level, and states are counted down to −12 eV, or −17 for Cr 3d, Ga 4s and Ga 4p. A shell may have gaps between its marks, so its centre is a mean and needn't be a level. Weight in a distant band can pull a mark far out, and the centre too.", "Densities of states are of both spins, and are converged to about 5%, except beside narrow peaks and in dips. Those at the Fermi level are averaged over about 0.1 eV, so beside a steep edge they take in its tail.", "The rest of the states lies in shells that aren't named, such as most elements' outer s, or in no orbital, as between the atoms. Most metals' empty p shells aren't projected on, so their neighbours' counts and shares take in part of that weight.", "The remaining notes are on the crystal's structure and ground state.", "r²SCAN can give a metal moments that are too large, or that the real one lacks, and can choose the wrong order."], "structure": {"cell": {"a": 3.535, "c": 14.108}, "sites": [["Cr", "1a", 0, 0, 0], ["Ni", "1c", 0.5, 0.5, 0], ["Ni", "1d", 0.5, 0.5, 0.5], ["Ni", "2h", 0.5, 0.5, 0.2489], ["Ni", "4i", 0, 0.5, 0.1233], ["Ni", "4i", 0, 0.5, 0.3746], ["Ga", "1b", 0, 0, 0.5], ["Ga", "2g", 0, 0, 0.2505]], "relaxed_in": "r²SCAN", "starting_structure": "a calculated one from the Alexandria database"}, "values": {"filled_shells": {"Cr 3d": {"electrons_per_atom": 5.1, "centre_eV": -2.61, "lower_mark_eV": -4.6, "upper_mark_eV": -0.6}, "Ni 3d": {"electrons_per_atom": 8.8, "centre_eV": -2.06, "lower_mark_eV": -3.9, "upper_mark_eV": -0.7}, "Ga 4s": {"electrons_per_atom": 1.3, "centre_eV": -7.52, "lower_mark_eV": -9.9, "upper_mark_eV": -2.3}, "Ga 4p": {"electrons_per_atom": 2.5, "centre_eV": -4.4, "lower_mark_eV": -7.5, "upper_mark_eV": -1.9}}, "states_at_the_fermi_level_per_eV_per_atom": 0.67, "mean_states_per_eV_per_atom_in_ranges_from_the_fermi_level": {"−1.5 to 0 eV": 1.82, "−0.3 to 0 eV": 0.66, "0 to 0.3 eV": 0.72, "0 to 1.5 eV": 0.55}, "shares_at_the_fermi_level_percent": {"Ni 3d": 84, "Cr 3d": 8, "Ga 4p": 3, "Ga 4s": 1, "the rest": 4}, "states_at_the_fermi_level_per_eV_per_atom_of_its_element": {"Cr 3d": 0.83, "Ni 3d": 0.75, "Ga 4s": 0.041, "Ga 4p": 0.1}}, "ground_state": {"method": "r²SCAN", "program": "our DFT code", "energy_above_hull_meV_per_atom": 0, "magnetic_order": "ferrimagnetic"}, "notes_on_the_results": {"notes": ["Within 1.5 eV of the Fermi level the density of states, per eV and atom and averaged over about 0.1 eV, is highest (2.71) at −0.95 eV. Within 1.5 eV of the Fermi level it is lowest (0.38) at +0.95 eV."]}, "run_times": {"this_property": ["Our DFT code, r²SCAN single point with density of states (16 atoms, 300 k-points, 1,805-point k-mesh for the density of states, spin-polarised): 81 s on 16 vCPUs (AMD EPYC)."]}}